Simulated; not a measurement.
{"formula": "CsRe(CN)3", "space_group": "Fm-3m", "property": "magnetic ground state among collinear orders", "method": {"name": "r²SCAN", "program": "dft", "known_error": "On metals with no moment on V to Ni or in an f shell in our tests, it told rightly whether a magnet has a net moment or is an antiferromagnet in 4 of 7, gave moments to 7 of 18 that have no magnetic order, and made weak magnets' moments several times too large. Its competing phases and elements may have used any of our builds. Put on one zero, their energies agreed within 0.13 meV per atom in nine of ten, but about one magnetic run in fifty ended in another state."}, "notes": ["The moments are spins alone, and a site's is that within a sphere whose radius is about 0.4 of its atom's shortest bond.", "A label such as Re1 counts that element's sites, in the structure's order.", "The values with spin–orbit coupling rest on a further run, with no atom moved and the spins started along c. All the others leave it out.", "Without a U, r²SCAN can turn an insulating salt or complex with moments into a metal.", "The magnetic orders were compared without spin–orbit coupling, which is strong on Re, and can change which is lowest."], "caution": "Some of these results are doubtful; see the notes after them.", "values": {"magnetic_order": "antiferromagnetic", "kind_of_order_is_decided_in_this_method": true, "net_moment_μB_per_formula_unit": 0.0, "site_moments_μB": {"Re1": [0.03, -0.03], "Re2": [0.47, -0.47]}, "with_spin_orbit": {"sizes_of_spin_moments_μB": {"Re": {"from": 0.05, "to": 0.49}}}, "without_it_on_the_same_k_points": {"sizes_of_spin_moments_μB": {"Re": {"from": 0.04, "to": 0.56}}}, "list_of_orders": [{"order": "the ground state's order (spins opposed in 2/3 of the Re2–Re2 pairs at 7.38 Å)", "energy_meV_per_magnetic_atom": -37}, {"order": "spins opposed in half of the Re2–Re2 pairs at 7.38 Å", "energy_meV_per_magnetic_atom": -32}, {"order": "no moments", "energy_meV_per_magnetic_atom": 0}]}, "structure": {"cell": {"a": 10.449}, "sites": [["Cs", "8c", 0.25, 0.25, 0.25], ["Re", "4a", 0, 0, 0], ["Re", "4b", 0.5, 0.5, 0.5], ["C", "24e", 0.1949, 0, 0], ["N", "24e", 0.308, 0, 0]], "relaxed_in": "r²SCAN", "starting_structure": "a calculated one, made by putting other elements into a structure from the Materials Project or the Crystallography Open Database and relaxing it with the learned potential PET-OMat"}, "ground_state": {"method": "r²SCAN", "program": "dft", "energy_above_hull_meV_per_atom": 0}, "notes_on_the_results": {"notes": ["By their coarse meshes of k-points, the list's energies can be several meV off.", "Spins are opposed in 2/3 of the Re2–Re2 pairs at 7.39 Å and in none at 10.45 Å. The spins form alternating (100) layers, 5.2 Å apart. Only some starts reach its moments, and DFT often gives such a metal moments that the real one lacks, so this one's may not be real.", "This is the lowest state found from six collinear starts. The list's distances and energies, per magnetic atom, are from rougher runs with fewer k-points, on the structure relaxed from parallel spins. With the two compared states relaxed and with the full k-points, this state lies 88 meV per magnetic atom below the state without moments. The atoms that count as magnetic here are half of the Re."]}}